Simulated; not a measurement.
{"formula": "NbFeNi2", "space_group": "I4/mmm", "property": "plasma frequency and Fermi velocity", "method": {"name": "r²SCAN", "program": "The DFT code and BoltzTraP2 26.3.1", "known_error": "In our tests on 28 metals, its plasma frequencies missed the measured ones by 13% in the median and were mostly too high, most of all in the magnets Fe and FeSn, at 1.7 and 2.6 times the measured."}, "notes": ["BoltzTraP2 interpolated the bands from 330 irreducible k-points. The sums over the Fermi surface are at 300 K, without spin–orbit coupling. The plasma frequency is Drude's, unscreened. All electrons are taken to have one mean free path λ, which isn't calculated. Correlations that make electrons heavier are left out.", "These are the figures of the magnetic order that is given, and can change much with that order.", "The remaining notes are on the crystal's structure and ground state.", "r²SCAN puts the magnetic metals Cr, Fe and Co too low in energy beside many of their compounds, so one that has been made can seem unstable, most of all where that element is among its competing phases.", "r²SCAN can give a metal moments that are too large, or that the real one lacks, and can choose the wrong order."], "values": {"plasma_frequency_eV": 4.5, "rms_fermi_velocity_1e5_m_per_s": 3.96, "resistivity_times_mean_free_path_1e-16_ohm_m2": 10.7, "lowest_plasma_frequency_eV": 3.91, "highest_plasma_frequency_eV": 4.78, "resistivity_times_mean_free_path_along_best_axis_1e-16_ohm_m2": 9.68, "resistivity_times_mean_free_path_along_worst_axis_1e-16_ohm_m2": 13.5, "spin_polarisation_of_current_percent": -6}, "structure": {"cell": {"a": 3.651, "c": 7.463}, "sites": [["Nb", "2a", 0, 0, 0], ["Fe", "2b", 0, 0, 0.5], ["Ni", "4d", 0, 0.5, 0.25]], "relaxed_in": "r²SCAN", "starting_structure": "a calculated one from the Alexandria database"}, "ground_state": {"method": "r²SCAN", "program": "dft", "energy_above_hull_meV_per_atom": 70, "magnetic_order": "ferromagnetic"}, "notes_on_the_results": {"notes": ["The plasma frequency is 4.78 eV in the ab plane and 3.91 along c, with a root mean square of 4.50.", "The resistivity times λ is 9.68 × 10⁻¹⁶ Ω m² in the ab plane and 13.5 along c, with a harmonic mean of 10.7.", "The mean plasma frequency is 3.08 eV for the majority spin and 3.28 eV for the minority spin, which add in squares. In these sums the two spins have 0.17 and 0.45 states per eV and atom, with root-mean-square velocities of 5.22 and 3.37 × 10⁵ m/s. With one relaxation time, the current's spin polarisation is 6%, in favour of the minority spin."]}, "run_times": {"this_property": ["r²SCAN single point with band energies, 3 runs (4 atoms, 4,500 k-points, spin-polarised): from 10 s (bands at 153 k-points) to 14 s (bands at 320 k-points) on 16 vCPUs (AMD EPYC), summing to 34 s.", "BoltzTraP2, band interpolation and Boltzmann transport, 2 runs (4 atoms): 12 s (8 bands, 153 irreducible k-points) and 12 s (9 bands, 330 irreducible k-points) on 4 vCPUs (Intel Xeon).", "Together these used 11 vCPU-minutes."]}}